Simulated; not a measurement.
{"formula": "Au3TaTe4", "space_group": "P-43m", "property": "surface energy and band edges", "of": {"face": "(1 0 0)", "termination": "half a plane of Au, with 2 Te at 1.53 Å beneath it as cut"}, "method": {"name": "r²SCAN+rVV10 on a slab, with HSE06 for the band edges that are marked so", "program": "dft", "known_error": "In our tests on ten faces, ionisation energies were on average 0.4 eV off in HSE06 and 0.8 in r²SCAN, and up to 1.1 and 1.7 too low (MgO), and seven faces' affinities 0.3 and 0.4 eV off on average, and up to 0.9 and 1.2; the surface energy is untested."}, "notes": ["The band edges are the crystal's own, and leave out the face's states in the gap.", "The cut leaves half of one plane on each side, and a face that ends in a whole plane can have very different values.", "The cut breaks 5.2 Au–Te (2.70 Å) bonds per nm², besides 2.6 Au–Ta (3.11 Å) contacts, for the two new faces together.", "The slab is bare and stoichiometric. A learned potential (PET-OMat) chose its cut and starting positions, from which r²SCAN+rVV10 relaxed it, with its middle held. A reconstruction may have been missed.", "The values leave out spin–orbit coupling.", "The remaining notes are on the crystal's structure and ground state.", "The gap in r²SCAN+rVV10 is typically 20 to 30% too narrow, by our tests."], "caution": "Some of these results are doubtful; see the notes after them.", "values": {"surface_energy_J_per_m2": 0.44, "ionisation_energy_eV": 4.52, "electron_affinity_eV": 3.16, "ionisation_energy_hse06_eV": 4.66, "electron_affinity_hse06_eV": 2.91, "gap_at_face_eV": 1.02, "empty_surface_states_below_conduction_bottom_eV": 0.34, "tensile_surface_stress_averaged_over_directions_N_per_m": 0.2, "outer_atoms_move_out_from_slab_middle_A": {"Au": -0.38}}, "structure": {"cell": {"a": 6.212}, "sites": [["Au", "3c", 0, 0.5, 0.5], ["Ta", "1b", 0.5, 0.5, 0.5], ["Te", "4e", 0.2468, 0.2468, 0.2468]], "relaxed_in": "r²SCAN+rVV10", "starting_structure": "a calculated one from the Alexandria database", "slab": {"atoms": 64, "thickness_A": 24.8, "surface_cell": {"a": 8.79, "b": 8.79, "gamma": 90.0}}}, "ground_state": {"method": "r²SCAN+rVV10", "program": "dft", "energy_above_hull_meV_per_atom": 8, "magnetic_order": "none"}, "notes_on_the_results": {"notes": ["Another cut of this face, which the learned potential puts about as low or lower, wasn't calculated to the end or failed a check."]}, "run_times": {"this_property": ["The learned potential PET-OMat, first guess at the structure, which DFT may not use (8 atoms): 12 s on 4 vCPUs (AMD EPYC).", "The learned potential PET-OMat, screening and relaxations of candidate slabs, 3 runs (at most 128 atoms): from 48 s (1 face) to 2.4 min (8 faces) on 16 vCPUs, summing to 4.3 min.", "r²SCAN+rVV10 single point, 11 runs (cell with vacuum): from 22 s (48 atoms, 4 k-points) to 2.2 min (32 atoms, 81 k-points) on 16 vCPUs (Intel Xeon), summing to 10 min.", "r²SCAN+rVV10 single point, 9 runs: from 10 s (8 atoms, 4×4×4 k-mesh) to 2.7 min (8 atoms, 931 k-points) on 4 vCPUs (Intel Xeon), summing to 7.1 min.", "r²SCAN+rVV10 relaxation in a fixed cell, 7 runs (cell with vacuum): from 23 s (24 atoms, 6 k-points, 5 steps) to 1.8 min (64 atoms, 4 k-points, 4 steps) on 16 vCPUs (Intel Xeon), summing to 7.8 min.", "r²SCAN+rVV10 single point with band energies, 3 runs (cell with vacuum): from 1.7 min (40 atoms, 49 k-points, bands at 7 k-points) to 2.3 min (40 atoms, 12 k-points, bands at 20 k-points) on 16 vCPUs (Intel Xeon), summing to 6.1 min.", "r²SCAN+rVV10 single point with band energies, 2 runs (8 atoms, bands at 1 k-point): 9 s (54 k-points) and 9 s (32 k-points) on 4 vCPUs (Intel Xeon).", "HSE06 single point with band energies (8 atoms, 54 k-points, bands at 4 k-points): 41 s on 16 vCPUs (Intel Xeon).", "HSE06 single point, 3 runs (cell with vacuum): from 59 s (24 atoms, 4 k-points) to 3.1 min (48 atoms, 4 k-points) on 16 vCPUs (Intel Xeon), summing to 6.9 min.", "Together these used 10 vCPU-hours.", "These runs were for 4 cuts of its faces together."]}}